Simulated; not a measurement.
{"formula": "TlAgSe2", "space_group": "P6_3/mcm", "property": "the paramagnet's gap, local moments and mass enhancement, from its d electrons' repulsion", "method": {"name": "DFT+DMFT, starting from the crystal as relaxed in r²SCAN+rVV10", "program": "w2dynamics 1.1.5; Quantum ESPRESSO 7.5; TRIQS 4.0.2", "settings": {"double_counting": "fixed", "bands": "pbesol", "kelvin": 600, "anion_u": true}, "run_in": "PBEsol+DMFT at 600 K with a fixed double counting", "by_quantity": ["band gap, Sommerfeld coefficient: PBEsol+DMFT at 600 K with a fixed double counting, paramagnetic"], "in_general": "Dynamical mean-field theory solves open d shells' density–density repulsion by quantum Monte Carlo, without magnetic order, spin–orbit coupling or correlations between atoms. It starts from DFT, with a fixed U lowering anions' p levels. U is from linear response (±0.5 eV), and J 70% of the atom's. Gaps are mostly within 1 eV of measurement (Fe₂O₃'s is nearly doubled), γ within about threefold. Some Mott insulators stay metallic. This calculation starts from PBEsol's bands. In our tests its gaps on r²SCAN's and PBEsol's bands differed by up to about 0.8 eV, either way. On r²SCAN's its γ was lower in 9 of 10 metals, typically by 15%, and so further below measurement in 8. On r²SCAN's bands over a third of the high-spin oxides of Mn, Fe and Co didn't settle, and so got no values. On PBEsol's, the fluoride MnF₂'s gap is 2 to 4 eV too narrow. Quantum ESPRESSO gives the bands and U. TRIQS gives the orbitals and lattice sums, and w2dynamics the Monte Carlo, which TRIQS repeats. Our own scripts run the loop, fit the self-energy, and derive gaps, masses and γ.", "caveats": ["Peaks that lie over 1 eV away are rough, and may merge.", "A broad band may give none, though it holds many states. A lasting moment is the square root of the spin's correlation over an imaginary time of ħ/2kT.", "Hund's coupling, the double counting and the use of a U on anions were chosen here to suit measured gaps, masses and heat capacities, perhaps including this crystal's."]}, "notes": ["DFT+DMFT of the paramagnet at 600 K, by w2dynamics and TRIQS on Quantum ESPRESSO's PBEsol bands without spin. The p levels are lowered by a fixed U, from linear response in other compounds: 3 eV on Se. The d shells have U from linear response and J at 70% of the free atom's: 7.6 and 0.74 eV for Ag. The double counting is fixed at the bands' own d counts, which holds the shells near those, in place of the density's feedback."], "caution": "Some of these results are doubtful; see the notes after them.", "structure": {"cell": {"a": 10.158, "c": 7.409}, "sites": [["Tl", "2a", 0, 0, 0.25], ["Tl", "4c", "1/3", "2/3", 0.25], ["Ag", "6g", 0.2939, 0, 0.25], ["Se", "12i", 0.2034, 0.4068, 0]], "relaxed_in": "r²SCAN+rVV10", "starting_structure": "a measured one from the Crystallography Open Database"}, "values": {"paramagnet's_state_by_DMFT_(insulator_semimetal_bad_metal_damped_metal_or_Fermi_liquid)": "Fermi liquid", "paramagnet's_gap_by_DMFT_in_eV": 0, "magnetic_ions'_share_of_the_states_at_the_poorer_edge_of_the_gap_by_DMFT_taken_as_0_if_there_is_no_gap_or_a_wide_band_sets_it_in_%": 0, "mass_enhancement_by_DMFT": 1.0, "electronic_heat_capacity_coefficient_γ_by_DMFT_per_formula_unit_in_mJ/(mol_K²)": 6.4, "paramagnet's_largest_lasting_local_moment_along_one_axis_by_DMFT_in_μB": 0.0, "largest_instantaneous_local_moment_along_one_axis_by_DMFT_in_μB": 0.42}, "notes_on_the_results": {"notes": ["The paramagnet has no gap. Within a few kT of the Fermi level it has 0.65 states per eV per atom, against 0.53 in the bands. Its quasiparticles are 1.00 times as heavy as band electrons. Without that mass, but shifted by the self-energy and interpolated onto a finer mesh, their bands would have 0.68 states per eV per atom over about 0.1 eV at the Fermi level, or 2.7 per formula unit. With the mass, that gives a γ of 6.4 mJ/(mol K²) per formula unit, or 1.6 per atom, to which phonons would add. Those shifted bands' states are 5% Ag d, and the mass is the mean over them of each orbital's own, which is 1 − Im Σ/ω at the first Matsubara frequency, with 1 for the rest. With neither the mass nor the shift, the same sum gives 1.2 states per eV per formula unit, and a γ of 2.9. The quasiparticles are long-lived, with no lasting moment of over 1.0 μB, so it is a Fermi liquid. Their scattering rate, as a half-width, is under 0.05 kT.", "Ag's d shell holds 9.82 electrons with its share of the bonds (9.69 in the bands), and that number fluctuates by ±0.40. Electrons in each orbital, lowest level first, with its mass enhancement (x and y lie about along the site's four shortest bonds): dz² 1.96 (1.02); mixed 1.99 (1.02); mixed 1.99 (1.02); dxy 1.99 (1.03); dx²−y² 1.88 (1.03).", "Ag's moment is 0.42 μB at any instant, as a root mean square along one axis, and 0.01 μB of that lasts rather than being screened. Independent electrons with these occupations would have 0.42 μB at any instant. Its d states peak at about −6.0 eV from the Fermi level. Peaks that lie over 1 eV away are rough, and may merge. A broad band may give none, though it holds many states. A lasting moment is the square root of the spin's correlation over an imaginary time of ħ/2kT. In a Fermi liquid it shrinks on cooling, and under about 0.15 μB it can't be told from zero."], "on_the_method": {"caveats": ["This structure dates from 1965 and is probably wrong: it has flat rings of six Se, and most of its Tl has no bond to Se."]}}, "run_times": {"this_calculation": ["Quantum ESPRESSO, PBEsol ground state with its orbital projections (24 atoms): 2.0 min on 16 vCPUs (Intel Xeon).", "Quantum ESPRESSO, DFPT@PBEsol linear-response Hubbard U with its ground state (24 atoms, 1 perturbed atom, coarse k- and q-meshes): 12 min on 16 vCPUs (AMD EPYC)."]}}